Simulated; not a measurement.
{"formula": "BaBiO3", "space_group": "C2/m", "property": "elastic stiffness", "method": {"name": "r²SCAN, from the stresses under strains of about 1% with the atoms relaxed, at 0 K", "program": "dft", "known_error": "In our tests of r²SCAN on semiconductors and insulators without moments, the bulk modulus was typically 6% from the measured one (167 crystals), and the shear modulus 4%, mostly too high (57). The strained cells have tetrahedra with Blöchl's correction."}, "notes": ["The constants are the independent ones, in Voigt's notation, with x along a and y in the plane of a and b.", "The first three moduli are a polycrystal's, as Hill's means of Reuss's and Voigt's bounds, and they give the sound speeds and the Debye temperature. The hydrostatic bulk modulus is a single crystal's, in the limit of zero pressure. The minimum conductivity is Cahill's estimate of what vibrations alone would carry in the same solid fully disordered, at high temperature, and isn't the crystal's.", "An elastically stable crystal can still have unstable vibrations.", "The values leave out spin–orbit coupling."], "caution": "The crystal's structure or ground state is in some doubt; see the notes after the results.", "structure": {"cell": {"a": 10.641, "b": 6.15, "c": 6.207, "beta": 125.33}, "sites": [["Ba", "4i", 0.2489, 0, 0.7425], ["Bi", "2a", 0, 0, 0], ["Bi", "2d", 0, 0.5, 0.5], ["O", "4i", 0.2606, 0, 0.1886], ["O", "8j", 0.0396, 0.2577, 0.3011]], "relaxed_in": "r²SCAN", "starting_structure": "a calculated one from the Open Quantum Materials Database"}, "values": {"bulk_modulus_GPa": 119, "shear_modulus_GPa": 46.3, "young_modulus_GPa": 123, "poisson_ratio": 0.33, "elastically_stable": true, "elastic_constants_GPa": {"C11": 198, "C12": 67.7, "C13": 90.1, "C22": 193, "C23": 87.2, "C33": 192, "C44": 32.5, "C55": 62.3, "C66": 34.3, "C15": 5.8, "C25": -12.9, "C35": -10.9, "C46": -1.7}, "density_g_per_cm3": 7.9, "hydrostatic_bulk_modulus_GPa": 118, "bulk_modulus_bounds_GPa": [118, 119], "shear_modulus_bounds_GPa": [44.1, 48.4], "universal_anisotropy_index": 0.49, "bulk_over_shear_modulus": 2.57, "young_moduli_along_x_y_z_GPa": [149, 147, 131], "linear_compressibilities_along_x_y_z_per_TPa": [2.81, 3.12, 2.52], "longitudinal_sound_speed_km_per_s": 4.78, "transverse_sound_speed_km_per_s": 2.42, "mean_sound_speed_km_per_s": 2.71, "debye_temperature_K": 317, "minimum_lattice_thermal_conductivity_W_per_m_K": 0.82}, "measured": ["Measured: bulk modulus 157 GPa (high-pressure X-ray diffraction).", "Measured on BaBiO3 (orthorhombic): density 7.88 g/cm³."], "ground_state": {"method": "r²SCAN", "program": "dft", "energy_above_hull_meV_per_atom": 0, "magnetic_order": "none"}, "notes_on_the_results": {"notes": ["The remaining notes are on the crystal's structure and ground state.", "The crystal's relaxation began in space group P-1 with 10 atoms in the primitive cell, and ended within 0.03 Å of the higher symmetry of space group C2/m.", "In r²SCAN, a gap as narrow as this crystal's is often half the real one, or less."]}, "run_times": {"this_property": ["r²SCAN relaxation in a fixed cell for the elastic constants, 13 runs (10 atoms, 11×11×11 k-mesh): from 24 s (1 step) to 90 s (8 steps) on 16 vCPUs (AMD EPYC), summing to 12 min.", "r²SCAN single point for the elastic constants (10 atoms, 11×11×11 k-mesh): 29 s on 16 vCPUs (AMD EPYC).", "Together these used 3.4 vCPU-hours."]}}